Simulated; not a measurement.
{"formula": "Bi2NiAlO6", "space_group": "R3", "property": "band gap", "method": {"name": "HSE06, without phonons or spin–orbit coupling, but for the values that name the coupling", "program": "dft", "known_error": "In our tests on 44 magnetic insulators of 3d metals, HSE06 missed the measured gap, mostly an edge of absorption, by 0.7 eV on average, and was usually too wide."}, "notes": ["Those differ slightly, which adds to the error of any difference between the runs, and can by itself fail a check.", "Whether the gap is direct is judged in the zone of the magnetic cell, which is twice as large as the crystal's primitive cell and folds its bands.", "HSE06 can hold up moments and open a false gap in a compound that is really a metal, as many with one d electron or a mixed valence are.", "That is with the moments along c, and is only an estimate, since a magnet's band edges may be other states in the two methods.", "The remaining notes are on the crystal's structure and ground state.", "r²SCAN+U can choose the wrong magnetic order, or give one to a crystal that really has none."], "caution": "The crystal's structure or ground state is in some doubt; see the notes after the results.", "values": {"band_gap_eV": 0.94, "gap_type": "indirect", "least_direct_gap_eV": 1.18, "band_gap_with_spin_orbit_eV": 0.93, "sizes_of_the_largest_moments_within_atomic_spheres_μB": {"Ni": 1.72, "O": 0.23}}, "structure": {"cell": {"a": 5.437, "c": 13.772}, "sites": [["Bi", "3a", 0, 0, 0], ["Bi", "3a", 0, 0, 0.5083], ["Al", "3a", 0, 0, 0.2238], ["Ni", "3a", 0, 0, 0.7253], ["O", "9b", 0.0991, 0.3367, 0.2909], ["O", "9b", 0.0914, 0.7271, 0.797]], "relaxed_in": "r²SCAN+U (U = 2.4 eV on Ni)", "starting_structure": "a guess, made by putting other elements into a known structure and scaling its cell"}, "ground_state": {"method": "r²SCAN+U", "program": "dft", "energy_above_hull_meV_per_atom": 89, "band_gap_eV": 0.31, "band_gap_with_spin_orbit_eV": 0.3, "magnetic_order": "antiferromagnetic", "kind_of_order_is_decided_in_this_method": false}, "notes_on_the_results": {"notes": ["The gap with spin–orbit coupling is HSE06's, less the 0.01 eV that the coupling takes from the gap in r²SCAN+U on this structure.", "The coupling changes the ground state's gap, and its direct gaps on average, by so little that the bands are taken not to be inverted by it.", "The remaining notes are on the crystal's structure and ground state.", "The magnetic order is undecided, since the states that were compared may fill their orbitals differently."]}, "run_times": {"this_property": ["HSE06 single point with band energies (20 atoms, 32 k-points, bands at 4 k-points, spin-polarised): 1.8 min on 16 vCPUs (AMD EPYC).", "PBEsol+U single point, 2 runs (20 atoms, 12 k-points, spin-polarised): 9 to 10 s each on 4 vCPUs (AMD EPYC).", "PBEsol+U search for the lowest filling of the orbitals (20 atoms, 12 k-points, spin-polarised, light settings): 8 s on 4 vCPUs (AMD EPYC).", "HSE06 single point with band energies (20 atoms, 32 k-points, bands at 4 k-points, spin-polarised): 5.1 min on 16 vCPUs (AMD EPYC).", "Together these used 1.9 vCPU-hours."]}}